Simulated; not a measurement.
{"formula": "Mg2Pd3Ga9", "space_group": "C2/c", "property": "electric field gradients and quadrupole couplings", "method": {"name": "r²SCAN", "program": "our DFT code", "known_error": "In our tests on 74 crystals, 83 quadrupole couplings of various elements lay typically 10% from the measured ones, and within 25% four times in five, though small ones can be far off."}, "notes": ["The gradients are for atoms at rest. Vzz is the tensor's principal value of largest size. A coupling is the size of eQVzz/h, for the isotope's tabulated quadrupole moment Q (Stone, IAEA, INDC(NDS)-0833, 2021). A site's number counts its element's sites in the structure's order."], "caution": "Some of these results are doubtful; see the notes after them.", "values": {"sites": {"Mg": {"Vzz_1e21_V_per_m2": 1.27, "asymmetry": 0.92, "isotope": "25Mg", "quadrupole_coupling_size_MHz": 6.12, "highest_NQR_line_MHz": 1.64}, "Pd1": {"Vzz_1e21_V_per_m2": -1.89, "asymmetry": 0.63, "isotope": "105Pd", "quadrupole_coupling_size_MHz": 30.2, "highest_NQR_line_MHz": 8.49}, "Pd2": {"Vzz_1e21_V_per_m2": 2.92, "asymmetry": 0.98, "isotope": "105Pd", "quadrupole_coupling_size_MHz": 46.5, "highest_NQR_line_MHz": 12.4}, "Ga1": {"Vzz_1e21_V_per_m2": -5.13, "asymmetry": 0.75, "Vzz_axis": "at 37° to its shortest bond (to Ga)", "isotope": "69Ga", "quadrupole_coupling_size_MHz": 21.2, "highest_NQR_line_MHz": 11.6}, "Ga2": {"Vzz_1e21_V_per_m2": 5.64, "asymmetry": 0.36, "Vzz_axis": "at 72° to its shortest bond (to Pd)", "isotope": "69Ga", "quadrupole_coupling_size_MHz": 23.3, "highest_NQR_line_MHz": 11.9}, "Ga3": {"Vzz_1e21_V_per_m2": 8.84, "asymmetry": 0.28, "Vzz_axis": "at 80° to its shortest bond (to Pd)", "isotope": "69Ga", "quadrupole_coupling_size_MHz": 36.5, "highest_NQR_line_MHz": 18.5}, "Ga4": {"Vzz_1e21_V_per_m2": 7.62, "asymmetry": 0.23, "Vzz_axis": "at 86° to its shortest bond (to Pd)", "isotope": "69Ga", "quadrupole_coupling_size_MHz": 31.5, "highest_NQR_line_MHz": 15.9}, "Ga5": {"Vzz_1e21_V_per_m2": 7.37, "asymmetry": 0.25, "Vzz_axis": "at 80° to its shortest bond (to Pd)", "isotope": "69Ga", "quadrupole_coupling_size_MHz": 30.5, "highest_NQR_line_MHz": 15.4}}}, "structure": {"cell": {"a": 13.096, "b": 7.066, "c": 11.354, "beta": 115.43}, "sites": [["Mg", "8f", 0.1933, 0.0514, 0.2493], ["Pd", "4c", 0.25, 0.25, 0], ["Pd", "8f", 0.1129, 0.2507, 0.5619], ["Ga", "4e", 0, 0.2553, 0.25], ["Ga", "8f", 0.0573, 0.0592, 0.9238], ["Ga", "8f", 0.0923, 0.3866, 0.0719], ["Ga", "8f", 0.1001, 0.3249, 0.7679], ["Ga", "8f", 0.2033, 0.396, 0.4206]], "relaxed_in": "r²SCAN", "starting_structure": "a calculated one from the Alexandria database"}, "ground_state": {"method": "r²SCAN", "program": "our DFT code", "energy_above_hull_meV_per_atom": 46, "magnetic_order": "none"}, "notes_on_the_results": {"notes": ["By Löwdin's projections, Ga3's p orbital along the axis of Vzz holds 0.55 electrons, and the two across it 0.79 each on average; Ga4's p orbital along the axis of Vzz holds 0.69 electrons, and the two across it 0.80 each on average; Ga5's p orbital along the axis of Vzz holds 0.67 electrons, and the two across it 0.81 each on average. These counts move charge from anions to cations, so they compare only between sites with like neighbours, and to about 0.03 electron. In our tests such counts followed large changes of a gradient, but not always those of about 10%.", "The gradient at Pd1 and Pd2 is what is left of large parts that cancel. In our repeats of gradients over 0.3 × 10²¹ V/m² that passed our other checks, our DFT code's and VASP's sizes differed by over a quarter at 3 of 36 sites of Pd and 12 of 55 of Pt.", "At Mg, Pd1 and Pd2, a coarser mesh of k-points may change the gradient by up to a quarter, or by 0.04 × 10²¹ V/m² where it is small.", "Where the asymmetry is near 1, Vzz's sign and axis say little."]}, "run_times": {"this_property": ["Our DFT code, r²SCAN single point with electric field gradients, 2 runs (28 atoms): 27 s (120 k-points) and 62 s (240 k-points) on 16 vCPUs (Intel Xeon).", "Our DFT code, r²SCAN single point (28 atoms, 200 k-points): 73 s on 16 vCPUs (Intel Xeon).", "Together these used 43 vCPU-minutes."]}}